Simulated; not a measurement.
{"material": "amorphous SiO₂/largely crystalline HfO₂ with an oxide layer of 50% Ga and 50% In, at 10.9×10¹⁴ cations/cm²", "family": "thinner and thicker dipole layers between amorphous silica and largely crystalline hafnia", "design": {"dopant": "In", "codopant": "Ga", "share": 50, "cations": 12}, "added_cations_1e14_per_cm2": {"Ga": 5.44, "In": 5.44}, "method": "Learned potentials made this structure. NEP89 quenched the two films, and PET-MAD relaxed them, and then, with every mass set to 25 u, melted the middle of the stack at 5000 K, held it at 3200 K for 4.5 ps, cooled it to 1400 K in 9 ps and then to 100 K, and relaxed it. r²SCAN at 500 eV (PAW, Γ point, dipole correction) then relaxed it for up to 12 steps, towards 0.12 eV/Å. Atoms tagged 0 stayed where the potentials put them, and those tagged 2 moved as one body. The undoped stacks' and crystalline oxides' values were calculated beforehand in the DFT code, with the same PAW files. A threshold shift is the vacuum step of a blank, which is the same stack with a layer of HfO₂, less this stack's. The blank's layer has as many cations as this one. What HSE06 adds to the blank is taken from a blank with eight. No cell was tested for whether bonds still join the silica to the hafnia.", "check_against_measurements": "At this dose the method failed its check. With La, Al and Y, mean shifts from the blank were 0.37 V off, where predicting no shift gives 0.29, though the three came out in the measured order. From the stack with no layer, which wasn't the check's zero, they were 0.20 V off. The measured values were interpolated or scaled from other doses, and the other elements and quantities are unchecked at this one. No measured shift was compared for Ga. No measured shift was compared for In.", "limits": "There is no silicon channel, gate metal or fixed charge, and the layer was put at the interface by hand. The potentials have no explicit long-range electrostatics. PET-MAD's energies favour large dipoles more than r²SCAN's do, so it probably exaggerates differences between layers. The slab's free faces can set its gap. The melt's height is fixed by an assumed volume for each oxide, which the added thickness mostly repeats.", "note": "This is one small glass. Its step scatters from glass to glass by 0.6 to 1.2 V, depending on the layer, so only the mean of many is a prediction. A state's shares are as the DFT code divides it among the atoms, and another division would give other shares.", "zero_of_the_shifts": "The blank only adds HfO₂ to HfO₂, which should shift nothing, yet its vacuum step lies 0.41 ± 0.05 V from that of the stack with no layer, for an unknown cause. So the zero of these shifts is unsure by about that much, and those from the blank were mostly more negative than the measured ones. This layer's mean shift is negative from the blank and positive from the stack with no layer, so the calculation doesn't show which way it moves a threshold.", "threshold_shift_of_all_cells_V": {"mean": -0.045, "standard_error": 0.074, "cells": 126, "mean_from_the_stack_with_no_layer": 0.359}, "r2SCAN": {"vacuum_step_hafnia_less_silica_eV": -1.925, "slab_gap_eV": 2.595, "highest_filled_state_shares": {"O": 0.94, "Si": 0.0, "Hf": 0.01, "Ga": 0.02, "In": 0.02}, "lowest_empty_state_shares": {"O": 0.5, "Si": 0.03, "Hf": 0.03, "Ga": 0.05, "In": 0.4}, "threshold_shift_V": 0.252, "largest_force_left_eV_per_angstrom": 0.911, "dopants": {"Ga": {"effective_coordination_number": 4.15, "oxygen_bond_angstrom": 1.892, "share_of_its_oxygens_on_Si": 0.3, "share_of_its_oxygens_on_Hf": 0.7}, "In": {"effective_coordination_number": 5.01, "oxygen_bond_angstrom": 2.165, "share_of_its_oxygens_on_Si": 0.37, "share_of_its_oxygens_on_Hf": 0.59}}, "Si_O_Si_bridges": 39, "oxygens_on_one_Si": 18, "O_O_bonds": 0}, "structure_from_the_learned_potentials": {"cell_angstrom": [10.5, 10.5, 30.0], "elements": "O O O O O Si Si O Si Si Si Si O O O O O O Si O O O Si O Si Si O Si Si O O O O O O Si O O O O Si O O O O Si Si Si O O O Si Si Si O O O O O O O Si O O O Si O O Si Si O O Hf O O O Hf Hf O O O O Hf O O Hf O O Hf O Hf O O O Hf O O O O O Hf Hf O O O O O O O Hf O O O O O O O Hf Hf Hf Hf O O O O O Hf O O Hf Hf O O Hf Hf O O Hf Hf O Hf Hf O O Ga O In In O O Ga Ga O O In O O O Ga O O Ga In Ga In O In O O O O O O O", "tags": "000111011101001011000011101100111010001100010100101011000010011110001111122112112121112111222211122221122222211211121122211122222212112112111221111111111111111111111111111111", "positions_angstrom": [[0.65, 7.372, 8.69], [7.923, 1.244, 8.918], [8.606, 9.774, 5.905], [4.942, 1.828, 14.5], [3.103, 0.216, 10.736], [7.562, 7.196, 10.081], [7.054, 9.508, 6.348], [6.814, 8.56, 10.719], [8.091, 2.855, 9.292], [7.046, 9.553, 12.025], [3.577, 5.791, 7.28], [2.222, 7.468, 13.725], [9.646, 9.429, 8.213], [1.666, 3.479, 5.353], [9.107, 7.668, 10.212], [0.365, 2.667, 7.452], [10.499, 4.116, 12.777], [6.297, 3.852, 12.463], [6.63, 6.561, 7.083], [2.725, 1.775, 6.975], [2.504, 6.864, 6.681], [7.392, 6.573, 8.528], [1.06, 10.112, 14.172], [0.912, 1.231, 11.514], [6.22, 4.566, 11.019], [6.426, 0.661, 8.656], [5.436, 0.734, 9.923], [6.439, 5.883, 15.517], [10.016, 9.482, 6.645], [9.395, 3.806, 5.581], [9.28, 3.024, 10.312], [7.16, 5.915, 11.0], [1.684, 6.021, 13.329], [0.58, 0.2, 6.462], [8.699, 4.052, 18.786], [1.262, 1.297, 7.465], [8.175, 3.65, 7.894], [7.003, 2.709, 5.654], [6.69, 3.439, 9.941], [4.715, 5.024, 10.592], [0.353, 3.848, 6.305], [1.536, 0.612, 8.893], [5.041, 6.431, 7.372], [4.499, 1.987, 11.992], [3.737, 4.37, 6.535], [4.134, 8.032, 15.864], [5.783, 1.675, 5.964], [3.136, 2.977, 5.97], [7.278, 6.35, 16.892], [4.432, 2.27, 5.236], [7.451, 1.098, 15.09], [7.929, 3.869, 6.307], [3.3, 4.466, 10.016], [1.49, 0.212, 10.444], [6.676, 9.743, 7.921], [6.801, 7.912, 6.178], [5.627, 1.62, 7.598], [6.175, 0.134, 5.522], [5.289, 7.022, 15.395], [0.434, 5.36, 6.922], [0.163, 8.031, 6.228], [10.25, 8.48, 9.413], [0.657, 9.308, 10.479], [2.143, 4.577, 11.156], [2.708, 7.536, 15.285], [0.928, 6.899, 7.134], [2.892, 5.455, 8.712], [7.207, 5.324, 6.196], [4.109, 1.485, 10.487], [1.573, 4.525, 12.689], [3.522, 2.826, 9.724], [2.398, 3.478, 13.617], [10.291, 2.75, 19.369], [1.587, 0.034, 22.75], [10.332, 8.139, 24.761], [6.82, 6.328, 21.191], [6.979, 7.978, 18.289], [3.335, 1.451, 23.234], [10.08, 0.243, 13.956], [8.411, 9.151, 19.142], [6.836, 0.081, 24.705], [3.222, 3.996, 20.705], [10.333, 6.699, 23.237], [6.84, 3.841, 20.668], [4.061, 8.279, 17.443], [8.508, 5.252, 20.62], [5.083, 7.814, 22.947], [10.329, 6.464, 17.296], [1.565, 10.493, 20.525], [10.284, 3.965, 20.942], [5.084, 9.287, 24.336], [8.595, 5.285, 22.751], [3.334, 0.081, 24.707], [8.581, 7.811, 22.949], [6.473, 1.926, 13.076], [8.9, 4.029, 15.991], [2.841, 5.11, 16.598], [6.83, 8.14, 24.763], [5.084, 2.565, 22.944], [6.835, 5.33, 24.706], [5.084, 4.036, 24.334], [1.536, 5.226, 20.614], [10.463, 9.246, 20.773], [10.337, 5.33, 24.711], [3.334, 5.332, 24.709], [3.335, 8.141, 24.761], [8.595, 0.034, 22.751], [1.586, 5.284, 22.752], [10.336, 0.079, 24.709], [1.545, 0.849, 17.276], [10.324, 6.471, 21.0], [8.584, 2.562, 22.948], [5.653, 8.85, 19.594], [10.414, 1.266, 21.025], [1.238, 9.853, 18.575], [1.583, 7.812, 22.95], [5.826, 4.412, 15.73], [6.696, 2.32, 19.338], [3.332, 6.702, 23.236], [6.832, 6.701, 23.237], [1.584, 9.286, 24.336], [3.43, 6.465, 21.068], [6.818, 0.857, 21.019], [4.963, 1.163, 19.221], [5.089, 0.038, 22.75], [10.336, 2.89, 24.758], [8.584, 9.285, 24.336], [6.832, 2.891, 24.76], [1.587, 2.562, 22.947], [1.586, 4.036, 24.336], [8.782, 10.469, 20.611], [3.336, 2.89, 24.76], [8.596, 1.528, 19.351], [5.145, 5.102, 20.581], [6.833, 1.452, 23.235], [1.835, 6.801, 19.058], [4.93, 3.615, 18.886], [8.587, 4.036, 24.335], [3.728, 7.656, 19.319], [1.772, 1.781, 19.225], [4.957, 10.342, 20.699], [10.335, 1.449, 23.234], [5.085, 5.287, 22.75], [3.332, 1.186, 21.148], [3.373, 2.014, 13.493], [4.486, 9.524, 15.211], [5.57, 0.638, 16.21], [9.622, 1.929, 12.005], [3.212, 9.218, 20.515], [3.458, 8.0, 12.824], [3.511, 2.473, 19.69], [4.07, 9.6, 13.343], [10.235, 1.836, 17.213], [1.071, 4.301, 18.799], [8.808, 4.583, 13.878], [7.824, 8.729, 13.17], [5.248, 6.376, 19.036], [6.842, 2.038, 17.337], [8.47, 2.258, 16.374], [8.342, 2.661, 13.407], [2.525, 0.297, 13.56], [1.447, 5.621, 17.515], [10.294, 7.831, 19.194], [8.806, 5.351, 17.401], [8.307, 9.714, 14.85], [8.421, 6.631, 19.075], [4.254, 3.706, 16.799], [3.452, 1.689, 16.891], [7.086, 9.259, 16.647], [7.699, 0.587, 11.882], [1.337, 10.168, 15.758], [5.645, 10.184, 12.689], [7.497, 6.012, 14.309], [1.028, 8.582, 13.628]]}, "structure_after_r2SCAN": {"cell_angstrom": [10.5, 10.5, 30.0], "elements": "O O O O O Si Si O Si Si Si Si O O O O O O Si O O O Si O Si Si O Si Si O O O O O O Si O O O O Si O O O O Si Si Si O O O Si Si Si O O O O O O O Si O O O Si O O Si Si O O Hf O O O Hf Hf O O O O Hf O O Hf O O Hf O Hf O O O Hf O O O O O Hf Hf O O O O O O O Hf O O O O O O O Hf Hf Hf Hf O O O O O Hf O O Hf Hf O O Hf Hf O O Hf Hf O Hf Hf O O Ga O In In O O Ga Ga O O In O O O Ga O O Ga In Ga In O In O O O O O O O", "tags": "000111011101001011000011101100111010001100010100101011000010011110001111122112112121112111222211122221122222211211121122211122222212112112111221111111111111111111111111111111", "positions_angstrom": [[0.65, 7.372, 8.69], [7.923, 1.244, 8.918], [8.606, 9.774, 5.905], [4.732, 1.932, 14.522], [3.079, 0.25, 10.753], [7.542, 7.21, 10.05], [7.054, 9.508, 6.348], [6.754, 8.587, 10.573], [8.036, 2.858, 9.287], [6.977, 9.564, 11.886], [3.577, 5.791, 7.28], [2.128, 7.391, 13.44], [9.646, 9.429, 8.213], [1.666, 3.479, 5.353], [9.087, 7.674, 10.212], [0.365, 2.667, 7.452], [10.367, 3.975, 12.598], [6.628, 3.769, 12.372], [6.63, 6.561, 7.083], [2.725, 1.775, 6.975], [2.504, 6.864, 6.681], [7.392, 6.573, 8.528], [0.97, 10.004, 13.934], [0.825, 1.252, 11.458], [6.241, 4.534, 10.98], [6.426, 0.661, 8.656], [5.425, 0.721, 9.912], [6.477, 5.93, 15.179], [10.016, 9.482, 6.645], [9.395, 3.806, 5.581], [9.117, 3.008, 10.422], [7.121, 5.923, 10.965], [1.516, 5.95, 13.123], [0.58, 0.2, 6.462], [8.728, 3.843, 18.358], [1.262, 1.297, 7.465], [8.175, 3.65, 7.894], [7.003, 2.709, 5.654], [6.6, 3.458, 9.83], [4.68, 4.922, 10.715], [0.353, 3.848, 6.305], [1.536, 0.612, 8.893], [5.041, 6.431, 7.372], [4.495, 2.031, 11.962], [3.737, 4.37, 6.535], [4.064, 7.978, 15.584], [5.783, 1.675, 5.964], [3.136, 2.977, 5.97], [7.346, 6.225, 16.557], [4.432, 2.27, 5.236], [6.992, 0.657, 14.671], [7.929, 3.869, 6.307], [3.295, 4.432, 9.993], [1.46, 0.221, 10.433], [6.676, 9.743, 7.921], [6.801, 7.912, 6.178], [5.627, 1.62, 7.598], [6.175, 0.134, 5.522], [5.273, 7.008, 15.182], [0.434, 5.36, 6.922], [0.163, 8.031, 6.228], [10.24, 8.475, 9.41], [0.654, 9.307, 10.468], [2.073, 4.488, 11.043], [2.66, 7.432, 14.984], [0.928, 6.899, 7.134], [2.892, 5.455, 8.712], [7.207, 5.324, 6.196], [4.107, 1.494, 10.453], [1.427, 4.437, 12.538], [3.533, 2.81, 9.663], [2.249, 3.425, 13.512], [10.37, 2.61, 18.9], [1.749, -0.109, 22.266], [10.493, 7.996, 24.277], [6.977, 6.215, 20.683], [7.084, 7.711, 18.049], [3.496, 1.308, 22.75], [9.986, 0.156, 13.81], [8.523, 8.879, 18.877], [6.997, -0.062, 24.221], [3.325, 3.857, 20.034], [10.494, 6.556, 22.753], [6.964, 3.697, 20.215], [3.929, 8.267, 17.146], [8.639, 5.077, 20.181], [5.244, 7.671, 22.463], [10.5, 6.425, 16.84], [1.68, 10.378, 20.104], [10.419, 3.816, 20.48], [5.245, 9.144, 23.852], [8.756, 5.142, 22.267], [3.495, -0.062, 24.223], [8.742, 7.668, 22.465], [6.376, 1.776, 13.131], [9.102, 4.159, 15.565], [3.116, 5.058, 16.352], [6.991, 7.997, 24.279], [5.245, 2.422, 22.46], [6.997, 5.187, 24.222], [5.245, 3.894, 23.85], [1.646, 5.06, 20.12], [10.626, 9.114, 20.42], [10.498, 5.187, 24.227], [3.495, 5.189, 24.224], [3.496, 7.998, 24.277], [8.756, -0.109, 22.267], [1.748, 5.141, 22.268], [10.497, -0.064, 24.224], [1.508, 0.721, 16.902], [10.467, 6.336, 20.559], [8.746, 2.419, 22.464], [5.74, 8.611, 19.297], [10.51, 1.14, 20.599], [1.175, 9.728, 18.196], [1.745, 7.669, 22.466], [5.954, 4.415, 15.197], [6.989, 2.258, 18.747], [3.494, 6.558, 22.752], [6.993, 6.558, 22.753], [1.746, 9.144, 23.852], [3.582, 6.288, 20.634], [6.969, 0.807, 20.547], [5.4, 0.801, 18.41], [5.25, -0.105, 22.266], [10.497, 2.747, 24.274], [8.746, 9.142, 23.852], [6.994, 2.748, 24.276], [1.748, 2.419, 22.463], [1.748, 3.893, 23.852], [8.926, 10.311, 20.18], [3.498, 2.747, 24.276], [8.779, 1.266, 18.806], [5.262, 4.901, 20.084], [6.994, 1.309, 22.751], [1.96, 6.657, 18.662], [5.13, 3.386, 18.383], [8.749, 3.893, 23.851], [3.85, 7.532, 18.985], [1.766, 1.631, 18.837], [5.158, 10.281, 20.165], [10.497, 1.306, 22.75], [5.246, 5.144, 22.266], [3.612, 1.152, 20.529], [3.246, 1.976, 13.376], [4.402, 9.472, 14.955], [5.53, 0.466, 16.208], [9.51, 1.826, 12.066], [3.346, 9.164, 20.069], [3.361, 7.934, 12.539], [3.601, 2.326, 18.932], [3.953, 9.534, 13.096], [10.337, 1.799, 16.681], [1.084, 4.196, 18.284], [8.584, 4.607, 13.467], [7.818, 8.702, 12.93], [5.358, 6.211, 18.573], [7.107, 2.133, 16.741], [8.638, 2.376, 15.696], [8.334, 2.512, 13.745], [2.436, 0.247, 13.376], [1.59, 5.534, 17.052], [10.474, 7.73, 18.78], [8.973, 5.295, 16.998], [8.204, 9.484, 14.724], [8.648, 6.401, 18.623], [4.433, 3.555, 16.209], [3.409, 1.674, 16.874], [7.125, 9.04, 16.493], [7.611, 0.628, 11.821], [1.329, 9.931, 15.488], [5.546, 10.156, 12.507], [7.487, 6.177, 13.96], [0.938, 8.508, 13.327]]}, "run_times": ["melt and quench of 2 cells with the learned potential PET-MAD, 64 runs (174 atoms): 2,272 to 5,808 s each on 4 vCPUs (AMD EPYC, Intel Xeon).", "r²SCAN relaxation, 127 runs (174 atoms): 98 to 1,355 s each on 16 vCPUs (AMD EPYC, Intel Xeon).", "HSE06 single point, 4 runs (174 atoms): 565 to 763 s each on 16 vCPUs (AMD EPYC)."]}